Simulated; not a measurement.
{"formula": "CoSO4", "space_group": "Pmn2_1", "property": "Bader charges", "method": {"name": "r²SCAN+U (U = 2.3 eV on Co), with Bader's analysis of the density", "program": "our DFT code", "known_error": "In our tests on over 100 crystals, our DFT code's and VASP's mean charges of an element differed by 0.01 e in the median, and by about 0.3 e at most, in perchlorates, where our DFT code's match a calculation with all the electrons."}, "notes": ["A Bader charge is not an oxidation state: in a salt it's usually smaller, and in an alloy it also counts how the atoms share the space.", "Our own script averages the atoms' charges, and gives any maximum of the density on a bond between two like atoms of a non-metal or metalloid to those atoms.", "The remaining notes are on the crystal's structure and ground state.", "In our tests on oxides, the gap in r²SCAN with a U missed measured ones by 0.5 eV on average, and was about as often too wide as too narrow.", "r²SCAN+U can choose the wrong magnetic order, or give one to a crystal that really has none."], "structure": {"cell": {"a": 5.904, "b": 4.708, "c": 4.676}, "sites": [["Co", "2a", 0, 0.0868, 0], ["S", "2a", 0, 0.6694, 0.4293], ["O", "2a", 0, 0.3736, 0.3403], ["O", "2a", 0, 0.6983, 0.74], ["O", "4b", 0.1989, 0.8238, 0.2995]], "relaxed_in": "r²SCAN+U (U = 2.3 eV on Co)", "starting_structure": "a calculated one from the Open Quantum Materials Database"}, "values": {"mean_charges_e": {"Co": 1.52, "S": 4.08, "O": -1.4}, "mean_basin_volumes_Å3": {"Co": 9.7, "S": 3.4, "O": 13.0}}, "ground_state": {"method": "r²SCAN+U", "program": "our DFT code", "energy_above_hull_meV_per_atom": 38, "magnetic_order": "antiferromagnetic"}, "notes_on_the_results": {"notes": ["The remaining notes are on the crystal's structure and ground state.", "The crystal lies 38 meV per atom above another structure of this formula, one from the Materials Project in space group Cmcm."]}, "run_times": {"this_property": ["Our DFT code, r²SCAN+U single point with Bader charges (24 atoms, 144 k-points, spin-polarised): 63 s on 16 vCPUs (AMD EPYC)."]}}